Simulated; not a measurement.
{"formula": "Ni14GeAs", "space_group": "P4/mmm", "property": "electric field gradients and quadrupole couplings", "method": {"name": "r²SCAN", "program": "our DFT code", "known_error": "In our tests on 74 crystals, none a known magnet or with a U, 83 quadrupole couplings lay typically 10% from the measured ones, but small ones can be far off, and in four salts with nearly degenerate d orbitals Fe's Mössbauer splittings were mostly 1.6 to 3 times too large."}, "notes": ["The gradients are for atoms at rest. Vzz is the tensor's principal value of largest size. A coupling is the size of eQVzz/h, for the isotope's tabulated quadrupole moment Q (Stone, IAEA, INDC(NDS)-0833, 2021). A site's number counts its element's sites in the structure's order.", "The remaining notes are on the crystal's structure and ground state.", "r²SCAN can give a metal moments that are too large, or that the real one lacks, and can choose the wrong order."], "caution": "Some of these results are doubtful; see the notes after them.", "structure": {"cell": {"a": 4.983, "c": 6.996}, "sites": [["Ni", "1a", 0, 0, 0], ["Ni", "1c", 0.5, 0.5, 0], ["Ni", "2e", 0, 0.5, 0.5], ["Ni", "2f", 0, 0.5, 0], ["Ni", "8r", 0.2498, 0.2498, 0.2455], ["Ge", "1b", 0, 0, 0.5], ["As", "1d", 0.5, 0.5, 0.5]], "relaxed_in": "r²SCAN", "starting_structure": "a calculated one from the Alexandria database"}, "values": {"sites": {"Ni1": {"Vzz_1e21_V_per_m2": -3.88, "asymmetry": 0.57, "isotope": "61Ni", "quadrupole_coupling_size_MHz": 15.2, "highest_NQR_line_MHz": 8.0}, "Ni2": {"Vzz_1e21_V_per_m2": -3.9, "asymmetry": 0.48, "isotope": "61Ni", "quadrupole_coupling_size_MHz": 15.3, "highest_NQR_line_MHz": 7.93}, "Ni3": {"Vzz_1e21_V_per_m2": -4.09, "asymmetry": 0.39, "isotope": "61Ni", "quadrupole_coupling_size_MHz": 16.0, "highest_NQR_line_MHz": 8.2}, "Ni4": {"Vzz_1e21_V_per_m2": 2.66, "asymmetry": 0.11, "isotope": "61Ni", "quadrupole_coupling_size_MHz": 10.4, "highest_NQR_line_MHz": 5.22}, "Ni5": {"Vzz_1e21_V_per_m2": -1.5, "asymmetry": 0.88, "isotope": "61Ni", "quadrupole_coupling_size_MHz": 5.86, "highest_NQR_line_MHz": 3.29}, "Ge": {"Vzz_1e21_V_per_m2": -0.6, "asymmetry": 0.86, "isotope": "73Ge", "quadrupole_coupling_size_MHz": 2.86, "highest_NQR_line_MHz": 0.446}, "As": {"Vzz_1e21_V_per_m2": 1.29, "asymmetry": 0.77, "Vzz_axis": "along c", "isotope": "75As", "quadrupole_coupling_size_MHz": 9.68, "highest_NQR_line_MHz": 5.3}}}, "ground_state": {"method": "r²SCAN", "program": "our DFT code", "energy_above_hull_meV_per_atom": 45, "magnetic_order": "ferromagnetic", "kind_of_order_is_decided_in_this_method": false}, "notes_on_the_results": {"notes": ["By Löwdin's projections, As's p orbital along the axis of Vzz holds 1.27 electrons, and the two across it 1.26 each on average. These counts move charge from anions to cations, so they compare only between sites with like neighbours, and to about 0.03 electron. In our tests an imbalance of under 0.2 electron followed the gradient poorly.", "The gradient at Ni1, Ni2, Ni3, Ni4 and Ni5 is less sure than the known error says. In our repeats of gradients over 0.3 × 10²¹ V/m² that passed our other checks, our DFT code's and VASP's sizes differed by over a quarter at 17 of 48 sites of Ni and 12 of 44 of Ir, against 4% of all others.", "At Ni1, Ni2, Ni3, Ni4, Ni5 and Ge, a coarser mesh of k-points may change the gradient by up to a quarter, or by 0.04 × 10²¹ V/m² where it is small.", "The gradients are those of the magnetic state, whose order, uneven filling of the orbitals or slight distortion can give a site a gradient or an asymmetry that the structure's symmetry forbids. Where it makes a site's atoms differ, the largest is given. Vzz runs from −4.09 to −3.80 at Ni3 and from +0.40 to +2.66 at Ni4. An NQR line leaves out the hyperfine field of that order, which would split it.", "Where the asymmetry is near 1, Vzz's sign and axis say little.", "The remaining notes are on the crystal's structure and ground state.", "The magnetic order is undecided, since the lowest states are too close to rank with confidence."]}, "run_times": {"this_property": ["Our DFT code, r²SCAN single point with electric field gradients, 2 runs (16 atoms, spin-polarised): 4.7 min (490 k-points) and 6.4 min (1,120 k-points) on 16 vCPUs (Intel Xeon).", "Our DFT code, r²SCAN single point (16 atoms, 1,200 k-points, spin-polarised): 7.6 min on 16 vCPUs (Intel Xeon).", "Together these used 5.0 vCPU-hours."]}}